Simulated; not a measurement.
{"formula": "La3ZnGe", "space_group": "P-1", "property": "relaxed structure and formation energy", "method": {"name": "r²SCAN", "program": "dft", "known_error": "On alloys and other crystals with few anions or none in our tests, it missed measured formation enthalpies by 0.05 eV per atom and volumes by 1.5% on average. Its competing phases and elements may have used any of our builds. Put on one zero, their energies agreed within 0.13 meV per atom in nine of ten, but about one magnetic run in fifty ended in another state."}, "notes": ["DFT took every step of the relaxation. No distortion of lower symmetry was looked for, except any that an order of spins or orbitals brings, so the crystal may be unstable against one.", "The hull is built from a list of measured and predicted phases of these elements, in the same method. Most of those were relaxed by a learned potential and then loosely by DFT, which in a few left the potential's cell as it was.", "The states at the Fermi level are averaged over about 0.1 eV.", "A label such as La1 counts that element's sites, in the structure's order.", "The formation energy is relative to double hcp La, hcp Zn and diamond Ge.", "Our list of phases has no other structure of this formula, so none was compared.", "r²SCAN can give a metal moments that are too large, or that the real one lacks, and can choose the wrong order."], "caution": "Some of these results are doubtful; see the notes after them.", "values": {"formation_energy_eV_per_atom": -0.507, "energy_above_hull_meV_per_atom": 88, "cohesive_energy_eV_per_atom": 3.94, "band_gap_eV": 0.0, "states_at_fermi_level_per_eV_per_atom": 0.77, "unenhanced_sommerfeld_coefficient_mJ_per_K2_per_mol_of_atoms": 1.82, "density_g_per_cm3": 6.16, "volume_Å3_per_atom": 29.92, "magnetic_order": "ferromagnetic", "kind_of_order_is_decided_in_this_method": false, "net_moment_μB_per_formula_unit": 1.04, "dimensions_of_bonding": 3, "is_polar": false, "nearest_neighbours_Å": {"Zn–Zn": 2.63, "La–Zn": 3.01, "La–Ge": 3.12, "La–La": 3.21}, "neighbours": {"La1": "6 La (1 at 3.21 and 5 at 3.83 to 4.12 Å), 4 Ge (1 at 3.22, 2 at 3.24 and 1 at 3.32 Å) and 1 Zn at 3.47 Å", "La2": "3 Ge (1 at 3.12, 1 at 3.15 and 1 at 3.17 Å), 3 Zn (1 at 3.17, 1 at 3.30 and 1 at 3.53 Å) and 6 La at 3.69 to 4.09 Å", "La3": "3 Zn (1 at 3.01, 1 at 3.02 and 1 at 3.14 Å), 1 Ge at 3.18 Å and 6 La at 3.33 to 4.12 Å", "Zn": "2 Zn at 2.63 and 2.83 Å and 7 La at 3.01 to 3.53 Å", "Ge": "8 La at 3.12 to 3.32 Å"}, "shortest_distances_of_other_pairs_Å": {"Ge–Ge": 3.74}, "lowest_mixture_of_other_formulas": [{"formula": "La4Ge3", "space_group": "I-43d", "share_of_atoms": 0.467, "formation_energy_eV_per_atom": -0.974, "structure_is_by_analogy": true}, {"formula": "La2Zn", "space_group": "I4/mmm", "share_of_atoms": 0.4, "formation_energy_eV_per_atom": -0.242, "structure_is_by_analogy": true}, {"formula": "LaZn", "space_group": "Pm-3m", "share_of_atoms": 0.133, "formation_energy_eV_per_atom": -0.329, "structure_is_from": "the Materials Project"}], "energy_above_that_mixture_meV_per_atom": 88}, "structure": {"cell": {"a": 4.251, "b": 8.103, "c": 8.956, "alpha": 87.05, "beta": 88.79, "gamma": 76.25}, "sites": [["La", "2i", 0.0396, 0.4148, 0.1661], ["La", "2i", 0.2352, 0.019, 0.8234], ["La", "2i", 0.3544, 0.6965, 0.428], ["Zn", "2i", 0.2323, 0.0782, 0.4305], ["Ge", "2i", 0.3926, 0.7189, 0.0728]], "relaxed_in": "r²SCAN", "before_relaxation": {"source": "a calculated one from the Alexandria database", "space_group": "P-1", "cell": {"a": 4.23, "b": 7.795, "c": 9.087, "alpha": 85.99, "beta": 86.54, "gamma": 78.77}, "sites": [["La", "2i", 0.03, 0.4075, 0.1667], ["La", "2i", 0.228, 0.0206, 0.8246], ["La", "2i", 0.332, 0.6805, 0.4184], ["Zn", "2i", 0.2438, 0.0856, 0.4315], ["Ge", "2i", 0.3982, 0.7158, 0.0712]]}}, "notes_on_the_results": {"notes": ["The magnetic order is undecided, since the lowest states are too close to rank with confidence."]}, "run_times": {"relaxation_and_ground_state": ["The learned potential PET-MAD, first guess at the structure, which DFT may not use (10 atoms): 14 s on 4 vCPUs (AMD EPYC).", "r²SCAN single point, 2 runs (10 atoms, 36 k-points, spin-polarised): 52 to 79 s each on 4 vCPUs (Intel Xeon).", "r²SCAN single point, 62 runs: from 6 s (10 atoms, 108 k-points, light settings) to 6.2 min (20 atoms, 180 k-points, spin-polarised) on 16 vCPUs, summing to 50 min.", "r²SCAN relaxation, 9 runs: from 32 s (10 atoms, 60 k-points, spin-polarised, 6 steps) to 15 min (20 atoms, 72 k-points, spin-polarised, 9 steps) on 16 vCPUs, summing to 38 min.", "r²SCAN single point with band energies (10 atoms, 360 k-points, bands at 413 k-points, spin-polarised): 2.7 min on 16 vCPUs (Intel Xeon).", "Together these used 24 vCPU-hours."]}}